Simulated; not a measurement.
{"formula": "Rb2CoBr4", "space_group": "Pnma", "property": "Bader charges", "method": {"name": "r²SCAN+U+rVV10 (U = 2.3 eV on Co), with Bader's analysis of the density", "program": "our DFT code", "known_error": "In our tests on over 100 crystals, our DFT code's and VASP's mean charges of an element differed by 0.01 e in the median, and by about 0.3 e at most, in perchlorates, where our DFT code's match a calculation with all the electrons."}, "notes": ["A Bader charge is not an oxidation state: in a salt it's usually smaller, and in an alloy it also counts how the atoms share the space.", "Our own script averages the atoms' charges, and gives any maximum of the density on a bond between two like atoms of a non-metal or metalloid to those atoms.", "The remaining notes are on the crystal's structure and ground state.", "In our tests on five chlorides and bromides, the gap in r²SCAN with a U was up to 1.5 eV too narrow.", "r²SCAN+U+rVV10 can choose the wrong magnetic order, or give one to a crystal that really has none."], "values": {"mean_charges_e": {"Rb": 0.86, "Co": 1.06, "Br": -0.7}, "mean_basin_volumes_Å3": {"Rb": 29.5, "Co": 13.7, "Br": 41.3}}, "structure": {"cell": {"a": 9.687, "b": 7.48, "c": 13.16}, "sites": [["Rb", "4c", 0.0201, 0.25, 0.1704], ["Rb", "4c", 0.3766, 0.25, 0.9149], ["Co", "4c", 0.2744, 0.25, 0.5753], ["Br", "4c", 0.0217, 0.25, 0.9076], ["Br", "4c", 0.184, 0.25, 0.4046], ["Br", "8d", 0.1751, 0.508, 0.6544]], "relaxed_in": "r²SCAN+U+rVV10 (U = 2.3 eV on Co)", "starting_structure": "a calculated one from the Materials Project"}, "ground_state": {"method": "r²SCAN+U+rVV10", "program": "our DFT code", "energy_above_hull_meV_per_atom": 0, "magnetic_order": "antiferromagnetic"}, "run_times": {"this_property": ["Our DFT code, r²SCAN+U+rVV10 single point with Bader charges (56 atoms, 24 k-points, spin-polarised): 4.9 min on 16 vCPUs (AMD EPYC)."]}}